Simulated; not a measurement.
{"material": "P4/mmm MnPt(110) on Pmmn Cu₃Ge(001)", "family": "joints between two conductors", "design": {"substrate": "Cu3Ge", "film": "MnPt", "fit": 1}, "method": "One abrupt interface between two stoichiometric slabs in vacuum, at 0 K, with the film strained to the substrate. Indices are on the axes of each space group's standard setting. Each crystal was relaxed beforehand in r²SCAN+rVV10 in VASP. The learned potential PET-MAD ranked its faces and endings, and with D3 chose the arrangement, and but for magnetic metals and some other magnets set the film's thinning and inner displacements and each slab's far face, which DFT holds as they are. r²SCAN+rVV10 in our DFT code (PAW, 480 eV, dipole correction) relaxed up to 6 Å on each side of the interface, and the same atoms of each slab alone, for up to three pairs of endings. The values are those of the pair with the highest work of separation less the cost of its two cuts, which is the potential's less what the bare slabs gain in DFT.", "check_against_measurements": {"summary": "The works were compared with published values for 30 pairs. The 6 pairs of solid elements, whose values rest on estimated surface energies, were 0.27 J/m² off (root mean square), but the 24 of a metal on a carbide, nitride or boride, mostly measured as liquid drops and then raised by 28% (the median by which the solid metals' calculated surface energies exceed their liquids' measured surface tensions), were 1.3 J/m² too high on average, and their differences hardly beat predicting none (1.15 against 1.26 J/m²). The work functions of 41 faces, nearly all of elements, were 0.31 eV off, and 0.11 eV too low on average. Works between other compounds, and the distance, are unchecked. About a fifth of the library was added after this comparison: most of its magnets, ordered alloys and semimetals, every crystal of over 24 atoms, and those with Pr, Nd or a noble gas.", "properties": {"work of separation": {"bar": "missed, with an error in a change of 1.18 J/m², against a bar of 0.45 and 1.44 for predicting no change", "least_change_taken_as_resolved": "1.45 J/m²"}, "contact potential": {"bar": "missed, with an error in a change of 0.41 eV, against a bar of 0.30 and 0.82 for predicting no change", "least_change_taken_as_resolved": "0.45 eV"}}}, "warnings": ["r²SCAN often makes a magnetic metal's moments too large, as it may MnPt's.", "Nothing tests how far the two crystals would react in time, or whether this interface could be grown. Other faces, endings or oxygen contents can give very different values."], "substrate": {"formula": "Cu3Ge", "space_group": "Pmmn", "lattice_lengths_A": [4.158, 5.218, 4.519], "face": "(001)", "cells_in_the_ending": 1, "outer_planes_before_relaxing": "CuGe, Cu₂ at 0.8 Å, Cu₂ at 2.3 Å, CuGe at 3.0 Å", "on_the_relaxed_bare_face": "each element's outermost atom lies at a depth of 0.0 Å for Ge and 0.1 Å for Cu", "bare_work_function_eV": 4.68}, "film": {"formula": "MnPt", "space_group": "P4/mmm", "lattice_lengths_A": [2.826, 2.826, 3.649], "face": "(110)", "cells_in_the_ending": 1, "outer_planes_before_relaxing": "MnPt, MnPt at 2.0 Å", "on_the_relaxed_bare_face": "each element's outermost atom lies at a depth of 0.0 Å for Mn and 0.2 Å for Pt", "note": "The lattice lengths are the unstrained crystal's, and the bare levels the strained film's.", "bare_work_function_eV": 4.57}, "fit": "3 cells of MnPt(110) on 2 of Cu₃Ge(001), with [1-10] along [100], in 43.4 Å² and 84 atoms; the film is strained by +4.0% and −4.7% in the plane and +0.3% along its normal", "values": {"work_of_separation_J_per_m2": 2.85, "shortest_distance_across_A": 2.44, "contact_potential_eV": -0.11}, "standard_errors": {"work_of_separation_J_per_m2": 0.05, "contact_potential_eV": 0.05, "shortest_distance_across_A": 0.02}, "definitions": {"work_of_separation_J_per_m2": "The energy to part the interface into two relaxed slabs, with the film still strained.", "shortest_distance_across_A": "The shortest distance between an atom of the substrate and one of the film.", "contact_potential_eV": "The film's work function less the substrate's, on the bare faces that join.", "standard_errors": "Rough allowances for tied endings, a field in a slab, charge in r²SCAN's bands or a semimetal's gap on the k-mesh. They aren't statistical, and leave out the method's own error."}, "search": ["the learned potential PET-MAD, with D3's dispersion, relaxed 32 placings of 2 pairs of endings, and has a work of separation of 3.43 J/m² for this one", "Cu₃Ge ends, before relaxing and in one cell of its face, in CuGe, Cu₂ at 0.8 Å, Cu₂ at 2.3 Å, CuGe at 3.0 Å", "MnPt ends, before relaxing and in one cell of its face, in MnPt, MnPt at 2.0 Å", "MnPt's (110) is (100) on the fcc-like axes that are often used for it", "the potential has no spin, and was given V in place of Mn", "in the search, magnetic MnPt kept its bulk's structure throughout"], "other_endings": ["in the same DFT with Cu₃Ge ending in Cu₂, CuGe at 0.8 Å, CuGe at 2.3 Å, which ranks 0.18 J/m² behind: contact potential −0.02 eV and work of separation 2.76 J/m², with a bare work function of 4.59 eV for Cu₃Ge and Pt–Cu nearest across (its joined cell's furthest atom, of Cu, moved 0.76 Å)", "another pair of endings ties with the first, in this ranking or in the potential's alone, so its values could have come first"], "bonding": "shortest distance across 2.44 Å (Mn–Cu, the film's atom first); contacts within 1.17 times their covalent radii and 0.7 Å of both atoms' shortest: Mn–Cu 16.1 per nm² at 2.44–2.91 Å, Pt–Cu 16.1 per nm² at 2.46–3.07 Å, Pt–Ge 4.6 per nm² at 2.49 Å, Mn–Ge 4.6 per nm² at 2.56 Å", "magnetism": ["bulk MnPt is antiferromagnetic, with 4.0 µB on Mn, which came lowest from 6 collinear starts in VASP's r²SCAN before it was relaxed, by 72 meV for each magnetic atom; longer and non-collinear orders weren't tried, and the real crystal's may differ", "in our DFT code's spheres, which differ from VASP's, its magnetic atoms nearest the interface have 4.0 µB on Mn, against 4.3 µB on Mn at the bare face; inside the slab they have 4.0 µB on Mn", "MnPt's cells are counted as magnetic ones, and its slab's moments needn't cancel", "with spins started as in the bulk, the joined cell has 0.0 µB, and its parts −0.1"], "moments_of_the_structures_atoms_bohr_magnetons": [0.0, -0.0, 0.0, 0.0, -0.0, 0.0, 0.0, -0.0, 0.0, -0.0, -0.0, 0.0, 0.0, -0.0, -0.0, 0.0, -0.0, -0.0, -0.0, 0.0, 0.01, -0.0, -0.02, 0.05, 0.0, 0.0, 0.0, 0.0, 0.0, -0.0, 0.0, 0.0, 0.0, 0.0, 0.0, -0.0, -0.0, 0.0, -0.0, -0.01, -0.0, 0.0, 0.0, -0.0, -0.0, 0.01, -0.02, -0.0, -0.01, -4.21, 4.02, -0.03, 0.03, -4.03, 4.05, -0.02, 0.03, -3.99, 3.99, 0.07, -0.01, -4.21, 4.02, -0.03, 0.03, -4.03, 4.03, -0.02, 0.05, -3.97, 3.97, 0.07, -0.01, -4.21, 4.02, -0.03, 0.03, -4.03, 4.03, -0.02, 0.03, -3.97, 3.97, 0.07], "structure": {"cell_A": [[4.158, 0.0, 0.0], [0.0, 10.436, 0.0], [0.0, 0.0, 38.4]], "symbols": "Cu Ge Cu Cu Cu Cu Ge Cu Cu Ge Cu Cu Cu Cu Ge Cu Cu Ge Cu Cu Cu Cu Ge Cu Cu Ge Cu Cu Cu Cu Ge Cu Cu Ge Cu Cu Cu Cu Ge Cu Cu Ge Cu Cu Cu Cu Ge Cu Pt Mn Mn Pt Pt Mn Mn Pt Pt Mn Mn Pt Pt Mn Mn Pt Pt Mn Mn Pt Pt Mn Mn Pt Pt Mn Mn Pt Pt Mn Mn Pt Pt Mn Mn Pt", "substrate_atoms": 48, "positions_from_the_learned_potential_A": [[2.08, 2.61, 7.43], [2.08, 0.0, 7.33], [0.0, 1.28, 8.01], [4.16, 3.94, 8.02], [2.08, 1.28, 9.57], [2.08, 3.94, 9.57], [0.0, 2.61, 10.23], [4.16, 0.0, 10.27], [2.08, 2.61, 11.74], [2.08, 10.44, 11.82], [0.0, 1.3, 12.5], [0.0, 3.92, 12.5], [2.08, 1.31, 13.98], [2.08, 3.91, 13.98], [4.15, 2.6, 14.66], [0.0, 0.0, 14.72], [2.05, 2.6, 16.23], [2.07, 0.0, 16.3], [4.12, 1.3, 16.9], [4.12, 3.91, 16.84], [1.96, 1.3, 18.6], [2.21, 3.93, 18.57], [0.01, 2.63, 18.94], [3.95, 10.43, 19.04], [2.08, 7.83, 7.43], [2.08, 5.22, 7.33], [0.0, 6.5, 8.01], [4.16, 9.16, 8.02], [2.08, 6.5, 9.57], [2.08, 9.16, 9.57], [0.0, 7.83, 10.23], [4.16, 5.22, 10.27], [2.08, 7.83, 11.74], [2.08, 5.22, 11.82], [0.0, 6.52, 12.5], [0.0, 9.14, 12.5], [2.08, 6.53, 13.98], [2.08, 9.13, 13.98], [4.15, 7.83, 14.66], [4.15, 5.22, 14.68], [2.04, 7.84, 16.23], [2.04, 5.22, 16.28], [4.12, 6.52, 16.84], [4.12, 9.14, 16.89], [2.21, 6.51, 18.57], [1.96, 9.14, 18.58], [0.02, 7.82, 18.94], [0.22, 5.22, 18.96], [1.05, 1.74, 31.07], [3.13, 0.0, 31.07], [1.05, 0.0, 29.06], [3.13, 1.74, 29.06], [1.05, 1.74, 27.06], [3.13, 0.0, 27.06], [1.05, 0.0, 25.05], [3.13, 1.74, 25.05], [1.05, 1.74, 23.05], [3.13, 0.0, 23.05], [1.05, 0.0, 21.04], [3.13, 1.74, 21.04], [1.05, 5.22, 31.07], [3.13, 3.48, 31.07], [1.05, 3.48, 29.06], [3.13, 5.22, 29.06], [1.05, 5.22, 27.06], [3.13, 3.48, 27.06], [1.05, 3.48, 25.05], [3.13, 5.22, 25.05], [1.05, 5.22, 23.05], [3.13, 3.48, 23.05], [1.05, 3.48, 21.04], [3.13, 5.22, 21.04], [1.05, 8.7, 31.07], [3.13, 6.96, 31.07], [1.05, 6.96, 29.06], [3.13, 8.7, 29.06], [1.05, 8.7, 27.06], [3.13, 6.96, 27.06], [1.05, 6.96, 25.05], [3.13, 8.7, 25.05], [1.05, 8.7, 23.05], [3.13, 6.96, 23.05], [1.05, 6.96, 21.04], [3.13, 8.7, 21.04]], "relaxed_positions_A": [[2.08, 2.61, 7.43], [2.08, 0.0, 7.33], [0.0, 1.28, 8.01], [4.16, 3.94, 8.02], [2.08, 1.28, 9.57], [2.08, 3.94, 9.57], [0.0, 2.61, 10.23], [4.16, 0.0, 10.27], [2.08, 2.61, 11.74], [2.08, 10.44, 11.82], [0.0, 1.3, 12.5], [0.0, 3.92, 12.5], [2.08, 1.31, 13.98], [2.08, 3.91, 13.98], [4.15, 2.61, 14.69], [0.0, -0.0, 14.73], [2.05, 2.61, 16.27], [2.05, 0.0, 16.34], [4.11, 1.29, 16.93], [4.12, 3.93, 16.92], [1.93, 1.31, 18.63], [2.08, 3.94, 18.59], [-0.09, 2.6, 19.0], [3.92, 10.44, 19.08], [2.08, 7.83, 7.43], [2.08, 5.22, 7.33], [0.0, 6.5, 8.01], [4.16, 9.16, 8.02], [2.08, 6.5, 9.57], [2.08, 9.16, 9.57], [0.0, 7.83, 10.23], [4.16, 5.22, 10.27], [2.08, 7.83, 11.74], [2.08, 5.22, 11.82], [0.0, 6.52, 12.5], [0.0, 9.14, 12.5], [2.08, 6.53, 13.98], [2.08, 9.13, 13.98], [4.15, 7.83, 14.69], [4.15, 5.22, 14.71], [2.05, 7.83, 16.27], [2.04, 5.22, 16.31], [4.12, 6.5, 16.92], [4.11, 9.14, 16.93], [2.08, 6.5, 18.59], [1.93, 9.13, 18.63], [-0.09, 7.84, 19.0], [0.06, 5.22, 19.1], [0.94, 1.74, 31.22], [3.02, 0.0, 31.22], [0.94, 0.0, 29.22], [3.02, 1.74, 29.22], [0.94, 1.74, 27.22], [3.02, 0.0, 27.22], [0.97, 0.0, 25.17], [3.04, 1.73, 25.19], [0.99, 1.74, 23.15], [3.08, 0.0, 23.13], [1.13, 0.0, 21.1], [3.1, 1.74, 21.12], [0.94, 5.22, 31.22], [3.02, 3.48, 31.22], [0.94, 3.48, 29.22], [3.02, 5.22, 29.22], [0.94, 5.22, 27.22], [3.02, 3.48, 27.22], [0.96, 3.47, 25.18], [3.03, 5.22, 25.2], [0.93, 5.22, 23.2], [3.05, 3.46, 23.14], [1.01, 3.54, 21.11], [2.98, 5.22, 21.22], [0.94, 8.7, 31.22], [3.02, 6.96, 31.22], [0.94, 6.96, 29.22], [3.02, 8.7, 29.22], [0.94, 8.7, 27.22], [3.02, 6.96, 27.22], [0.96, 6.97, 25.18], [3.04, 8.71, 25.19], [0.99, 8.7, 23.15], [3.05, 6.98, 23.14], [1.01, 6.9, 21.11], [3.1, 8.7, 21.12]], "largest_force_eV_per_A": 0.047}, "run_times": ["structure search with the learned potential PET-MAD and D3 (84 atoms): 190 s on 16 vCPUs (AMD EPYC).", "r²SCAN+rVV10 relaxation of a slab in our DFT code, 6 runs (36 to 84 atoms): 48 to 2,203 s each on 16 vCPUs (AMD EPYC, Intel Xeon).", "r²SCAN+rVV10 single point of a slab in our DFT code, 2 runs (84 atoms): 474 to 487 s each on 60 vCPUs (Intel Xeon).", "r²SCAN+rVV10 single point of a slab in our DFT code, 3 runs (36 to 48 atoms): 65 to 100 s each on 16 vCPUs (AMD EPYC, Intel Xeon)."]}